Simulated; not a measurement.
{"formula": "Y2IrSn", "space_group": "P2_1/m", "property": "orbital make-up of the electronic states", "method": {"name": "r²SCAN, with Löwdin's projections of the states", "program": "our DFT code", "known_error": "In our tests on 61 crystals, our DFT code and VASP agreed within 0.05 eV on a centre and 1 point on a share nine times in ten, but another choice of orbitals often changes a share by 10 to 60% of itself, and typically moves a centre by 0.1 eV, or by 0.3 for an early metal's d and 0.7 for a metal's p."}, "notes": ["Our DFT code projects the states on free atoms' orbitals, made orthogonal by Löwdin's method, and our own script averages over energy, so counts and shares are approximate.", "A shell's centre is the mean energy of the middle 80% of its filled states, over all its element's atoms, and its marks are the means around their 10% and 90% points. Its count includes its share of the bonds, so a formally empty shell has one too.", "Energies are from the Fermi level, and states are counted down to −12 eV, or −17 for Y 4d, Sn 5s and Sn 5p. A shell may have gaps between its marks, so its centre is a mean and needn't be a level. Weight in a distant band can pull a mark far out, and the centre too.", "Densities of states are of both spins, and are converged to about 5%, except beside narrow peaks and in dips. Those at the Fermi level are averaged over about 0.1 eV, so beside a steep edge they take in its tail.", "The rest of the states lies in shells that aren't named, such as most elements' outer s, or in no orbital, as between the atoms. Most metals' empty p shells aren't projected on, so their neighbours' counts and shares take in part of that weight.", "The d shell of Y is wide enough to take in part of the neighbours' states, so its weight in the filled states and at the Fermi level can be too high.", "These states are calculated without spin–orbit coupling, which would split Ir 5d and Sn 5p."], "values": {"filled_shells": {"Y 4d": {"electrons_per_atom": 2.0, "centre_eV": -2.1, "lower_mark_eV": -4.9, "upper_mark_eV": -0.4}, "Ir 5d": {"electrons_per_atom": 8.1, "centre_eV": -2.49, "lower_mark_eV": -3.4, "upper_mark_eV": -1.4}, "Sn 5s": {"electrons_per_atom": 1.4, "centre_eV": -7.56, "lower_mark_eV": -8.5, "upper_mark_eV": -3.6}, "Sn 5p": {"electrons_per_atom": 3.1, "centre_eV": -2.31, "lower_mark_eV": -4.3, "upper_mark_eV": -0.4}}, "states_at_the_fermi_level_per_eV_per_atom": 0.4, "mean_states_per_eV_per_atom_in_ranges_from_the_fermi_level": {"−1.5 to 0 eV": 0.7, "−0.3 to 0 eV": 0.51, "0 to 0.3 eV": 0.38, "0 to 1.5 eV": 0.58}, "shares_at_the_fermi_level_percent": {"Y 4d": 41, "Sn 5p": 30, "Ir 5d": 18, "Sn 5s": 2, "the rest": 10}, "states_at_the_fermi_level_per_eV_per_atom_of_its_element": {"Y 4d": 0.32, "Ir 5d": 0.28, "Sn 5s": 0.029, "Sn 5p": 0.48}}, "structure": {"cell": {"a": 6.219, "b": 3.942, "c": 8.659, "beta": 109.74}, "sites": [["Y", "2e", 0.1715, 0.25, 0.3921], ["Y", "2e", 0.7492, 0.25, 0.9555], ["Ir", "2e", 0.1168, 0.25, 0.796], ["Sn", "2e", 0.6261, 0.25, 0.295]], "relaxed_in": "r²SCAN", "starting_structure": "a calculated one from the Alexandria database"}, "ground_state": {"method": "r²SCAN", "program": "our DFT code", "energy_above_hull_meV_per_atom": 7, "magnetic_order": "none"}, "notes_on_the_results": {"notes": ["Within 1.5 eV of the Fermi level the density of states, per eV and atom and averaged over about 0.1 eV, is highest (0.89) at +0.85 eV. Within 1.5 eV of the Fermi level it is lowest (0.38) at +0.05 eV."]}, "run_times": {"this_property": ["Our DFT code, r²SCAN single point with density of states (8 atoms, 270 k-points, 1,496-point k-mesh for the density of states): 37 s on 16 vCPUs (AMD EPYC)."]}}